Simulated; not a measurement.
{"formula": "Mn2O(PO4)", "space_group": "Pnma", "property": "magnetic ground state among collinear orders", "method": {"name": "r²SCAN+U (U = 1.7 eV on Mn)", "program": "dft", "known_error": "On oxides and halides with a U in our tests, it told rightly whether a magnet has a net moment or is an antiferromagnet in 158 of 184, missed measured ordered moments by 0.3 μB on average, and gave an order to 10 of 11 that really have none. Its competing phases and elements may have used any of our builds. Put on one zero, their energies agreed within 0.13 meV per atom in nine of ten, but about one magnetic run in fifty ended in another state."}, "notes": ["The moments are spins alone, and a site's is that within a sphere whose radius is about 0.4 of its atom's shortest bond.", "A label such as Mn1 counts that element's sites, in the structure's order.", "In our tests on oxides, the gap in r²SCAN with a U missed measured ones by 0.5 eV on average, and was about as often too wide as too narrow."], "caution": "Some of these results are doubtful; see the notes after them.", "values": {"magnetic_order": "antiferromagnetic", "kind_of_order_is_decided_in_this_method": true, "net_moment_μB_per_formula_unit": 0.0, "site_moments_μB": {"Mn1": [3.44, -3.44], "Mn2": [4.06, -4.06], "O2": [0.05, -0.05]}, "list_of_orders": [{"order": "the ground state's order (spins opposed in none of the Mn1–Mn1 pairs at 3.07 Å, half of the Mn1–Mn2 pairs at 3.36 Å and none at 3.52 Å)", "energy_meV_per_magnetic_atom": -1.4}, {"order": "spins opposed in none of the Mn1–Mn1 pairs at 3.07 Å, all of the Mn1–Mn2 pairs at 3.36 Å and none at 3.52 Å", "energy_meV_per_magnetic_atom": -1.1}, {"order": "parallel spins", "energy_meV_per_magnetic_atom": 0}, {"order": "spins opposed in all of the Mn1–Mn1 pairs at 3.07 Å, half of the Mn1–Mn2 pairs at 3.36 Å and half at 3.52 Å", "energy_meV_per_magnetic_atom": 25}]}, "structure": {"cell": {"a": 8.109, "b": 6.143, "c": 7.717}, "sites": [["Mn", "4a", 0, 0, 0], ["Mn", "4c", 0.1496, 0.25, 0.3796], ["P", "4c", 0.3184, 0.25, 0.8312], ["O", "4c", 0.048, 0.25, 0.1376], ["O", "4c", 0.3628, 0.25, 0.6358], ["O", "4c", 0.4733, 0.25, 0.9387], ["O", "8d", 0.2145, 0.0428, 0.865]], "relaxed_in": "r²SCAN+U (U = 1.7 eV on Mn)", "starting_structure": "a calculated one from the Materials Project"}, "ground_state": {"method": "r²SCAN+U", "program": "dft", "energy_above_hull_meV_per_atom": 4}, "notes_on_the_results": {"notes": ["By their coarse meshes of k-points, the list's energies can be several meV off.", "Spins are parallel out to 3.07 Å, and opposed in half of the Mn1–Mn2 pairs at 3.36 Å and in none at 3.52 Å.", "This is the lowest state found from 37 collinear starts. The list's distances and energies, per Mn, are from rougher runs with fewer k-points, on the structure relaxed from parallel spins. With the full k-points, and relaxed only where that promised a gain, this state lies 1.3 meV per Mn below parallel spins. Relaxing this order promised next to no gain, so its structure is the one to which the parallel start relaxed. The list leaves out further states, from +3.3 up.", "The electrons with a U may settle in several states, and this is the lowest that a search found in this cell."]}}